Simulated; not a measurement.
{"formula": "AgZnAsS3", "space_group": "Cc", "property": "spin–orbit splittings at the band edges", "method": {"name": "r²SCAN with spin–orbit coupling", "program": "dft", "known_error": "In our tests on 11 semiconductors with no atom heavier than tellurium, r²SCAN's split-off energies were typically 5% under the measured ones (in Carrier and Wei, arXiv:cond-mat/0403409), while its gaps are usually too narrow, and its spin splittings have had only one test against measurement (Sakano et al., arXiv:1205.3005)."}, "notes": ["The bands, and so the gap, were made self-consistent with spin–orbit coupling, with no atom moved.", "Coordinates of k are in the reciprocal axes of the conventional cell.", "The remaining notes are on the crystal's structure and ground state.", "r²SCAN puts Cu's and Ag's filled d levels too high, so such a compound's gap is typically 0.6 to 1.1 eV too narrow, and can close."], "values": {"r²SCAN_gap_without_the_coupling_eV": 2.31, "r²SCAN_gap_with_the_coupling_eV": 2.29, "valence_top_at": "near k = (0.13, 0.98, 0.23)", "conduction_bottom_at": "near k = (0.03, 0, 0.02)", "valence_spin_splitting_meV": 11, "conduction_spin_splitting_meV": 8, "conduction_spin_splitting_coefficient_α_eV_Å": 0.13}, "structure": {"cell": {"a": 6.578, "b": 11.089, "c": 7.619, "beta": 115.04}, "sites": [["Ag", "4a", 0, 0.0425, 0], ["Zn", "4a", 0.0293, 0.2865, 0.5298], ["As", "4a", 0.4974, 0.1364, 0.5012], ["S", "4a", 0.379, 0.3708, 0.1547], ["S", "4a", 0.423, 0.2706, 0.7038], ["S", "4a", 0.4261, 0.0338, 0.1248]], "relaxed_in": "r²SCAN", "starting_structure": "a calculated one from the Alexandria database"}, "ground_state": {"method": "r²SCAN", "program": "dft", "energy_above_hull_meV_per_atom": 35, "magnetic_order": "none"}, "notes_on_the_results": {"notes": ["Without the coupling, neither edge is a threefold level that lies clear of the other bands, so no split-off energy is given.", "Spins at the valence edge: the band's two branches lie 11 meV apart. The edge is a valley away from the k-points at which time reversal makes them meet, so it has no linear coefficient. Of such points the band comes nearest to the edge at the zone-boundary point k = (0, 0, 0.5), 109 meV lower, near which its branches part by 2αk, with α of 0.33 eV Å along [1 0 0] and next to nothing across it.", "Spins at the conduction edge: the band's two branches lie 7.7 meV apart. The edge lies 0.041 Å⁻¹ from Γ, where time reversal makes them meet, and 2.0 meV lower than the band there. Near Γ they part by 2αk, with a linear coefficient α of 0.13 eV Å along [0 1 0], 0.11 along [3 0 1], and next to nothing at right angles to both. The spins circle round the point at right angles to k, in Rashba's pattern. Their component along any one axis makes up at most 61% of their squared length, with each direction of k weighted by its splitting squared. Rashba's pattern makes up 97% of the spins' squared length, with the same weights."]}, "run_times": {"this_property": ["r²SCAN+SOC single point with band energies (12 atoms, 36 k-points, with a search for the band edges over many further k-points): 51 s on 16 vCPUs (AMD EPYC)."]}}